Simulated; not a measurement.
{"material": "amorphous SiO₂/largely crystalline HfO₂ with an oxide layer of 75% Al and 25% Sc", "family": "dipole layers between amorphous silica and largely crystalline hafnia", "design": {"dopant": "Sc", "codopant": "Al", "share": 75}, "added_cations_1e14_per_cm2": {"Al": 5.44, "Sc": 1.81}, "method": "Learned potentials made this structure. NEP89 quenched the two films, and PET-MAD relaxed them, and then, with every mass set to 25 u, melted the middle of the stack at 5000 K, held it at 3200 K for 4.5 ps, cooled it to 1400 K in 9 ps and then to 100 K, and relaxed it. r²SCAN at 500 eV (PAW, Γ point, dipole correction) then relaxed it for up to 12 steps, towards 0.12 eV/Å. Atoms tagged 0 stayed where the potentials put them, and those tagged 2 moved as one body. The undoped stacks' and crystalline oxides' values were calculated beforehand in the DFT code, with the same PAW files. A threshold shift is the vacuum step of a blank, which is the same stack with a layer of HfO₂, less this stack's.", "check_against_measurements": "This method missed its check: for six elements, differences between mean shifts were 0.32 V off, where 0.25 was allowed and predicting no change gives 0.44. That supports a large change's direction, and not its size. The other quantities are unchecked. Measured with Al alone, in other stacks: +40 mV for each 10¹⁴/cm² (Suarez-Segovia et al., IEEE Electron Device Letters), and +0.12 V for 0.56 nm of its oxide (Zheng et al., IEEE Transactions on Electron Devices, 2022). Measured with Sc alone, in other stacks: −0.05 V for a whole film of its oxide, with fixed charge taken out (Adachi et al., ECS Transactions 11(4), 157, 2007).", "limits": "There is no silicon channel, gate metal or fixed charge, and the layer was put at the interface by hand. The potentials have no explicit long-range electrostatics. PET-MAD's energies favour large dipoles more than r²SCAN's do, so it probably exaggerates differences between layers. The slab's free faces can set its gap. The melt's height is fixed by an assumed volume for each oxide, which the added thickness mostly repeats.", "note": "This is one small glass. Its step scatters from glass to glass by 0.6 to 1.2 V, depending on the layer, so only the mean of many is a prediction. A state's shares are as the DFT code divides it among the atoms, and another division would give other shares.", "zero_of_the_shifts": "The blank only adds HfO₂ to HfO₂, which should shift nothing, yet its vacuum step lies 0.26 ± 0.05 V from that of the stack with no layer, for an unknown cause. So the zero of these shifts is unsure by about that much, and those from the blank were mostly more negative than the measured ones.", "threshold_shift_of_all_cells_V": {"mean": 0.098, "standard_error": 0.076, "cells": 128, "mean_from_the_stack_with_no_layer": 0.363}, "r2SCAN": {"vacuum_step_hafnia_less_silica_eV": -2.055, "slab_gap_eV": 3.866, "highest_filled_state_shares": {"Si": 0.0, "O": 0.93, "Hf": 0.04, "Al": 0.02, "Sc": 0.0}, "lowest_empty_state_shares": {"Si": 0.0, "O": 0.4, "Hf": 0.6, "Al": 0.0, "Sc": 0.0}, "threshold_shift_V": 0.428, "largest_force_left_eV_per_angstrom": 0.056, "dopants": {"Al": {"effective_coordination_number": 4.26, "oxygen_bond_angstrom": 1.783, "share_of_its_oxygens_on_Si": 0.32, "share_of_its_oxygens_on_Hf": 0.68}, "Sc": {"effective_coordination_number": 3.84, "oxygen_bond_angstrom": 2.015, "share_of_its_oxygens_on_Si": 0.44, "share_of_its_oxygens_on_Hf": 0.44}}, "Si_O_Si_bridges": 41, "oxygens_on_one_Si": 14, "O_O_bonds": 0}, "structure_from_the_learned_potentials": {"cell_angstrom": [10.5, 10.5, 29.0], "elements": "Si Si O O Si O O Si O Si Si Si O O O O Si Si O O O O Si O O O O O Si O Si O O O O O Si O Si O Si O O O O O O O O O Si O Si Si Si Si O Si O O O O O Si Si O O O O O O Si O O O O O O Hf O O O O O Hf O O Hf O Hf O O Hf O O O Hf Hf O Hf Hf O O Hf O O O O Hf Hf O Hf Hf Hf O O O O Hf O O O O O O O Hf O Hf Hf O O Hf O O O O Hf Hf Hf O Hf O O Al O O O O Al O O Al O Al O Al O Sc Sc Al O O O", "tags": "10011110111001011101001010100101101010011100011111101000111000010011101011221221211222222111112112122221121222212121111222111111212221212121112211111111111111111111", "positions_angstrom": [[7.98, 5.347, 13.928], [10.06, 7.42, 6.574], [2.42, 7.739, 7.712], [3.938, 8.425, 10.076], [8.71, 1.778, 16.192], [0.677, 3.325, 9.848], [6.443, 4.436, 10.772], [6.4, 3.985, 7.12], [6.414, 0.062, 11.166], [3.051, 1.675, 12.137], [8.516, 2.497, 13.265], [7.18, 6.887, 6.268], [9.618, 8.591, 7.626], [2.034, 2.684, 12.84], [2.889, 2.609, 8.636], [0.987, 9.534, 10.391], [10.275, 3.763, 11.111], [7.618, 3.76, 9.885], [6.654, 5.325, 6.178], [9.783, 2.593, 12.224], [2.307, 5.9, 5.916], [6.117, 7.909, 5.537], [5.03, 4.95, 11.357], [0.992, 3.598, 7.11], [3.98, 4.336, 10.304], [8.722, 7.001, 5.708], [0.156, 7.555, 11.727], [6.251, 1.048, 8.684], [8.091, 9.01, 7.99], [4.742, 4.508, 12.898], [3.432, 8.661, 8.562], [2.384, 1.097, 10.777], [4.624, 2.002, 11.925], [0.709, 1.144, 8.558], [8.966, 4.431, 10.447], [4.889, 4.062, 7.69], [0.1, 6.314, 12.747], [2.571, 5.163, 8.391], [4.986, 8.916, 6.162], [2.631, 8.093, 12.154], [1.694, 0.248, 9.58], [7.334, 2.304, 16.958], [0.806, 8.001, 5.67], [0.138, 6.085, 7.335], [6.625, 2.439, 6.539], [5.08, 4.498, 15.548], [7.846, 2.137, 10.158], [9.031, 6.3, 13.189], [7.777, 3.926, 13.218], [0.467, 4.904, 12.021], [4.174, 8.017, 11.627], [2.778, 10.134, 8.555], [1.164, 8.806, 11.842], [1.266, 2.675, 8.445], [3.678, 4.028, 8.756], [6.469, 0.862, 7.059], [4.893, 6.569, 11.472], [5.081, 5.387, 14.213], [9.852, 2.029, 17.33], [7.447, 4.266, 8.319], [7.717, 10.283, 7.003], [4.834, 8.659, 7.768], [3.55, 8.438, 5.475], [7.196, 0.614, 9.91], [1.484, 5.181, 7.165], [7.299, 7.582, 7.753], [4.096, 6.67, 14.433], [8.061, 9.787, 9.43], [9.307, 2.412, 14.778], [5.354, 0.035, 6.134], [5.036, 8.911, 12.745], [2.321, 7.546, 6.097], [2.307, 7.071, 16.549], [2.257, 3.721, 15.574], [3.716, 4.212, 23.474], [6.162, 7.707, 23.521], [7.938, 0.797, 19.894], [6.481, 5.955, 21.709], [7.598, 0.707, 21.989], [8.176, 5.995, 17.912], [3.76, 5.952, 21.513], [10.27, 7.848, 19.484], [2.585, 7.588, 19.624], [9.015, 9.454, 21.512], [7.599, 4.206, 21.995], [8.969, 7.707, 23.47], [3.715, 0.708, 23.464], [2.35, 7.704, 21.991], [6.156, 0.702, 23.514], [6.389, 4.05, 18.082], [5.262, 8.916, 17.084], [4.73, 2.864, 17.482], [9.148, 9.61, 19.455], [7.555, 7.85, 16.135], [8.963, 0.709, 23.466], [2.945, 8.891, 14.883], [1.123, 7.841, 17.806], [10.263, 5.954, 23.098], [7.668, 9.541, 17.972], [2.35, 4.206, 21.995], [5.015, 9.452, 23.093], [6.48, 2.457, 21.707], [1.235, 9.455, 21.711], [6.632, 7.644, 18.17], [10.427, 3.998, 19.519], [6.16, 4.202, 23.525], [2.603, 4.252, 19.984], [9.009, 2.46, 21.513], [5.012, 5.953, 23.101], [2.346, 0.707, 21.994], [3.76, 2.463, 21.514], [9.483, 5.957, 19.447], [7.601, 7.704, 21.995], [9.243, 2.365, 19.452], [1.231, 5.954, 21.704], [0.017, 0.753, 19.52], [8.544, 5.078, 15.417], [7.807, 7.728, 19.861], [3.763, 2.444, 19.322], [8.967, 4.212, 23.471], [3.763, 9.452, 21.508], [1.23, 2.455, 21.704], [2.342, 9.625, 17.879], [5.084, 7.824, 19.492], [2.017, 2.581, 18.155], [5.146, 4.053, 19.651], [1.153, 0.768, 17.719], [8.315, 0.224, 15.877], [10.262, 9.454, 23.1], [4.021, 5.93, 19.374], [0.912, 7.702, 23.521], [0.906, 0.707, 23.522], [5.012, 2.455, 23.1], [5.603, 5.883, 17.943], [0.91, 4.203, 23.521], [7.803, 3.939, 19.587], [3.719, 7.706, 23.463], [3.8, 9.447, 19.292], [10.261, 2.455, 23.098], [5.594, 0.535, 12.865], [1.4, 0.865, 15.556], [6.17, 0.255, 17.0], [6.486, 9.453, 21.701], [9.009, 5.957, 21.512], [8.743, 6.515, 16.307], [1.087, 6.487, 13.991], [0.871, 9.76, 13.114], [2.762, 0.703, 19.9], [0.58, 5.848, 18.186], [8.871, 9.131, 16.496], [7.404, 1.372, 13.267], [6.541, 6.093, 13.997], [1.496, 4.338, 18.559], [10.026, 7.691, 16.353], [2.068, 10.265, 14.282], [3.092, 5.011, 17.813], [3.684, 3.996, 16.485], [5.0, 0.578, 18.655], [1.109, 2.718, 14.524], [4.899, 8.624, 14.949], [2.414, 7.16, 14.844], [5.569, 0.063, 15.069], [10.235, 9.713, 17.583], [3.336, 0.508, 13.291]]}, "structure_after_r2SCAN": {"cell_angstrom": [10.5, 10.5, 29.0], "elements": "Si Si O O Si O O Si O Si Si Si O O O O Si Si O O O O Si O O O O O Si O Si O O O O O Si O Si O Si O O O O O O O O O Si O Si Si Si Si O Si O O O O O Si Si O O O O O O Si O O O O O O Hf O O O O O Hf O O Hf O Hf O O Hf O O O Hf Hf O Hf Hf O O Hf O O O O Hf Hf O Hf Hf Hf O O O O Hf O O O O O O O Hf O Hf Hf O O Hf O O O O Hf Hf Hf O Hf O O Al O O O O Al O O Al O Al O Al O Sc Sc Al O O O", "tags": "10011110111001011101001010100101101010011100011111101000111000010011101011221221211222222111112112122221121222212121111222111111212221212121112211111111111111111111", "positions_angstrom": [[7.941, 5.182, 13.783], [10.06, 7.42, 6.574], [2.42, 7.739, 7.712], [3.95, 8.406, 10.062], [8.659, 1.544, 16.059], [0.684, 3.313, 9.842], [6.428, 4.428, 10.744], [6.4, 3.985, 7.12], [6.35, -0.041, 11.11], [3.035, 1.586, 12.106], [8.484, 2.335, 13.159], [7.18, 6.887, 6.268], [9.618, 8.591, 7.626], [2.033, 2.616, 12.786], [2.889, 2.609, 8.636], [0.958, 9.454, 10.312], [10.256, 3.673, 11.097], [7.603, 3.734, 9.878], [6.654, 5.325, 6.178], [9.784, 2.445, 12.158], [2.307, 5.9, 5.916], [6.117, 7.909, 5.537], [5.008, 4.891, 11.33], [0.992, 3.598, 7.11], [3.951, 4.279, 10.305], [8.722, 7.001, 5.708], [0.112, 7.426, 11.601], [6.251, 1.048, 8.684], [8.091, 9.01, 7.99], [4.683, 4.384, 12.834], [3.432, 8.661, 8.562], [2.343, 1.027, 10.762], [4.611, 1.895, 11.904], [0.709, 1.144, 8.558], [8.958, 4.374, 10.448], [4.889, 4.062, 7.69], [0.028, 6.226, 12.671], [2.571, 5.163, 8.391], [4.986, 8.916, 6.162], [2.575, 7.985, 12.074], [1.658, 0.208, 9.552], [7.288, 2.074, 16.834], [0.806, 8.001, 5.67], [0.138, 6.085, 7.335], [6.625, 2.439, 6.539], [5.028, 4.294, 15.456], [7.8, 2.11, 10.199], [8.945, 6.201, 13.065], [7.748, 3.762, 13.067], [0.428, 4.779, 12.058], [4.129, 7.936, 11.591], [2.778, 10.134, 8.555], [1.106, 8.688, 11.743], [1.266, 2.675, 8.445], [3.678, 4.028, 8.756], [6.469, 0.862, 7.059], [4.853, 6.499, 11.456], [5.039, 5.229, 14.154], [9.797, 1.775, 17.198], [7.447, 4.266, 8.319], [7.717, 10.283, 7.003], [4.834, 8.659, 7.768], [3.55, 8.438, 5.475], [7.174, 0.584, 9.91], [1.484, 5.181, 7.165], [7.299, 7.582, 7.753], [4.06, 6.513, 14.372], [8.081, 9.792, 9.427], [9.257, 2.228, 14.676], [5.354, 0.035, 6.134], [4.984, 8.803, 12.723], [2.321, 7.546, 6.097], [2.276, 6.826, 16.444], [2.159, 3.538, 15.487], [3.661, 3.933, 23.31], [6.106, 7.427, 23.358], [7.873, 0.534, 19.728], [6.426, 5.675, 21.546], [7.543, 0.427, 21.826], [8.103, 5.732, 17.748], [3.705, 5.672, 21.35], [10.204, 7.584, 19.332], [2.523, 7.326, 19.477], [8.96, 9.175, 21.349], [7.544, 3.926, 21.832], [8.914, 7.428, 23.307], [3.66, 0.428, 23.301], [2.295, 7.424, 21.828], [6.101, 0.423, 23.351], [6.313, 3.808, 17.948], [5.182, 8.727, 17.009], [4.667, 2.593, 17.318], [9.115, 9.366, 19.301], [7.474, 7.623, 16.003], [8.908, 0.429, 23.302], [2.886, 8.731, 14.806], [1.054, 7.59, 17.664], [10.208, 5.675, 22.935], [7.622, 9.294, 17.837], [2.295, 3.926, 21.832], [4.96, 9.173, 22.93], [6.425, 2.177, 21.544], [1.18, 9.176, 21.548], [6.564, 7.396, 18.039], [10.368, 3.735, 19.365], [6.105, 3.922, 23.362], [2.534, 3.991, 19.83], [8.954, 2.18, 21.35], [4.957, 5.674, 22.938], [2.291, 0.427, 21.83], [3.704, 2.183, 21.351], [9.413, 5.682, 19.285], [7.546, 7.425, 21.831], [9.181, 2.112, 19.294], [1.176, 5.675, 21.541], [-0.049, 0.501, 19.384], [8.547, 4.868, 15.244], [7.745, 7.44, 19.704], [3.7, 2.17, 19.166], [8.912, 3.933, 23.308], [3.708, 9.173, 21.345], [1.174, 2.176, 21.54], [2.275, 9.361, 17.728], [5.026, 7.57, 19.36], [1.954, 2.326, 18.01], [5.08, 3.782, 19.503], [1.108, 0.514, 17.578], [8.273, -0.002, 15.738], [10.207, 9.175, 22.937], [3.951, 5.675, 19.226], [0.856, 7.423, 23.358], [0.851, 0.427, 23.359], [4.957, 2.176, 22.936], [5.542, 5.636, 17.82], [0.855, 3.923, 23.358], [7.749, 3.695, 19.441], [3.664, 7.426, 23.3], [3.747, 9.183, 19.116], [10.206, 2.176, 22.934], [5.555, 0.407, 12.817], [1.342, 0.68, 15.449], [6.124, 0.062, 16.928], [6.431, 9.174, 21.538], [8.954, 5.677, 21.349], [8.671, 6.289, 16.164], [0.992, 6.455, 13.92], [0.802, 9.636, 13.016], [2.685, 0.43, 19.731], [0.515, 5.586, 18.032], [8.8, 8.897, 16.353], [7.382, 1.207, 13.202], [6.501, 5.909, 13.921], [1.436, 4.08, 18.4], [9.948, 7.457, 16.23], [2.015, 10.097, 14.177], [3.042, 4.748, 17.682], [3.62, 3.748, 16.35], [4.943, 0.36, 18.572], [1.032, 2.544, 14.415], [4.848, 8.466, 14.879], [2.371, 7.004, 14.756], [5.525, -0.103, 15.015], [10.18, 9.481, 17.43], [3.283, 0.392, 13.24]]}, "run_times": ["melt and quench of 2 cells with the learned potential PET-MAD, 64 runs (164 atoms): 2,439 to 7,395 s each on 4 vCPUs (AMD EPYC, Intel Xeon).", "r²SCAN relaxation, 128 runs (164 atoms): 96 to 941 s each on 16 vCPUs (AMD EPYC, Intel Xeon).", "HSE06 single point, 4 runs (164 atoms): 360 to 808 s each on 16 vCPUs (AMD EPYC, Intel Xeon)."]}